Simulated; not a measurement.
{"formula": "La3CoAl3Ge2", "space_group": "P-62m", "property": "magnetic ground state among collinear orders", "method": {"name": "r²SCAN", "program": "dft", "known_error": "On metals of V to Ni other than oxides and halides in our tests, it told rightly whether a magnet has a net moment or is an antiferromagnet in 82 of 96, made strong magnets' net moments 14% too large on average, and gave moments to 13 of 22 that have no magnetic order. Its competing phases and elements may have used any of our builds. Put on one zero, their energies agreed within 0.13 meV per atom in nine of ten, but about one magnetic run in fifty ended in another state."}, "notes": ["The moments are spins alone, and a site's is that within a sphere whose radius is about 0.4 of its atom's shortest bond.", "r²SCAN puts the magnetic metals Cr, Fe and Co too low in energy beside many of their compounds, so one that has been made can seem unstable, most of all where that element is among its competing phases.", "Plain r²SCAN's moments in the antiferromagnetic metals that we tested were about right where the measured ones are large, but 1 to 2 μB too high where those are about 2 μB or less. Plain r²SCAN also gives moments, small or large, to many metals that have no magnetic order."], "caution": "Some of these results are doubtful; see the notes after them.", "structure": {"cell": {"a": 7.266, "c": 4.365}, "sites": [["La", "3f", 0.4004, 0, 0], ["Co", "1a", 0, 0, 0], ["Al", "3g", 0.7815, 0, 0.5], ["Ge", "2d", "1/3", "2/3", 0.5]], "relaxed_in": "r²SCAN", "starting_structure": "a calculated one from the Alexandria database"}, "values": {"magnetic_order": "antiferromagnetic", "kind_of_order_is_decided_in_this_method": true, "net_moment_μB_per_formula_unit": 0.0, "site_moments_μB": {"Co": [1.03, -1.03]}, "list_of_orders": [{"order": "the ground state's order (spins opposed in all of the Co–Co pairs at 4.36 Å and none at 7.27 Å)", "energy_meV_per_magnetic_atom": -19.8}, {"order": "spins opposed in all of the Co–Co pairs at 4.36 Å and 1/3 at 7.27 Å", "energy_meV_per_magnetic_atom": -18.3}, {"order": "spins opposed in all of the Co–Co pairs at 4.36 Å and 2/3 at 7.27 Å", "energy_meV_per_magnetic_atom": -13.6}, {"order": "parallel spins (0.8 μB on Co)", "energy_meV_per_magnetic_atom": 0}]}, "ground_state": {"method": "r²SCAN", "program": "dft", "energy_above_hull_meV_per_atom": 88}, "notes_on_the_results": {"notes": ["By their coarse meshes of k-points, the list's energies can be several meV off.", "Spins are opposed in all of the Co–Co pairs at 4.37 Å. The spins form alternating (001) layers, 4.4 Å apart.", "This is the lowest state found from six collinear starts. The list's distances and energies, per Co, are from rougher runs with fewer k-points, on the structure relaxed from parallel spins. With the two compared states relaxed and with the full k-points, this state lies 28 meV per Co below parallel spins. The list leaves out the state without moments, which lies at +5.9."]}}